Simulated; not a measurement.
{"formula": "K3VO(CO3)(O2)2", "space_group": "Cm", "property": "Seebeck coefficient against doping and temperature", "of": {"carriers": "holes"}, "method": {"name": "Boltzmann equation at a constant relaxation time, on HSE06's bands with spin–orbit coupling, as our own script fitted them to its levels and r²SCAN's", "program": "The DFT code and BoltzTraP2 26.3.1", "known_error": "In our only tests with gaps over 1 eV in r²SCAN, on three oxides and TiCoSb, whose gaps reach 2.2 eV, it fell short of all 14 measured coefficients, typically by a third."}, "notes": ["BoltzTraP2 interpolated the bands from 64 k-points that symmetry leaves distinct, and misses further points near the edges by about 1 meV.", "Each mass is that of one parabolic band with as many holes and the same conductivity or Seebeck coefficient.", "The values without an axis are for grains of all orientations side by side. In so low a symmetry the axes are the conductivity's principal ones, which are found anew at each doping and temperature.", "While one sign of carrier conducts, the coefficient depends on how the relaxation time changes with energy, and not on its length. The second set of values has scattering in proportion to the density of states, which in doped crystals missed measurements by more, nearly always falling short, and sometimes had the wrong sign.", "Doping only moves the Fermi level in the static crystal's bands, which is crude at 10²¹ per cm³. Phonon drag and polarons are left out, and whether the crystal can be so doped or so heated isn't calculated.", "The remaining notes are on the crystal's structure and ground state.", "In a chromate or an alkali metal's vanadate, the gap in r²SCAN can be too wide, as four were by 15 to 23% in our tests."], "caution": "Some of these results are doubtful; see the notes after them.", "values": {"net_doping_per_cm3": [1e+18, 1e+19, 1e+20, 1e+21], "seebeck_coefficient_microvolt_per_K": {"300 K": [789, 590, 391, 187], "600 K": [801, 602, 403, 199], "900 K": [820, 622, 423, 221]}, "seebeck_coefficient_with_scattering_by_density_of_states_microvolt_per_K": {"300 K": [776, 578, 379, 178], "600 K": [804, 605, 406, 204], "900 K": [837, 639, 440, 241]}, "seebeck_coefficient_by_axis_microvolt_per_K": {"best conducting": {"300 K": [781, 582, 384, 179], "600 K": [796, 598, 399, 194], "900 K": [817, 619, 420, 219]}, "second": {"300 K": [794, 596, 397, 192], "600 K": [804, 605, 406, 201], "900 K": [820, 621, 422, 220]}, "third": {"300 K": [803, 605, 406, 201], "600 K": [809, 610, 411, 206], "900 K": [826, 628, 429, 227]}}, "conductivity_over_relaxation_time_1e18_per_ohm_m_s": {"300 K": [0.00082, 0.0082, 0.082, 0.75], "600 K": [0.00046, 0.0046, 0.045, 0.41], "900 K": [0.00032, 0.0032, 0.032, 0.3]}, "conductivity_over_relaxation_time_by_axis_1e18_per_ohm_m_s": {"best conducting": {"300 K": [0.0014, 0.014, 0.13, 1.2], "600 K": [0.00071, 0.0071, 0.071, 0.64], "900 K": [0.0005, 0.005, 0.049, 0.46]}, "second": {"300 K": [0.00063, 0.0063, 0.063, 0.58], "600 K": [0.00036, 0.0036, 0.036, 0.33], "900 K": [0.00026, 0.0026, 0.026, 0.24]}, "third": {"300 K": [0.00048, 0.0048, 0.048, 0.45], "600 K": [0.00029, 0.0029, 0.029, 0.27], "900 K": [0.00021, 0.0021, 0.021, 0.2]}}, "fermi_level_below_the_valence_band_top_eV": {"300 K": [-0.2, -0.14, -0.08, -0.02], "600 K": [-0.44, -0.32, -0.2, -0.07], "900 K": [-0.68, -0.5, -0.32, -0.13]}, "conductivity_mass_in_electron_masses": {"300 K": [34, 34, 35, 38], "600 K": [62, 62, 62, 68], "900 K": [87, 87, 88, 95]}, "seebeck_mass_in_electron_masses": {"300 K": [9.8, 9.8, 9.7, 8.6], "600 K": [5.4, 5.4, 5.3, 4.7], "900 K": [4.2, 4.2, 4.1, 3.8]}, "highest_power_factor_over_relaxation_time_1e10_W_per_m_K2_s": {"300 K": 2.6, "600 K": 1.6, "900 K": 1.5}, "doping_at_that_power_factor_per_cm3": {"300 K": 9e+20, "600 K": 9e+20, "900 K": 1e+21}, "seebeck_coefficient_at_that_power_factor_microvolt_per_K": {"300 K": 201, "600 K": 206, "900 K": 221}, "gap_of_these_bands_eV": 4.18}, "structure": {"cell": {"a": 8.876, "b": 9.232, "c": 5.583, "beta": 122.79}, "sites": [["K", "2a", 0, 0, 0], ["K", "4b", 0.0341, 0.2831, 0.5446], ["V", "2a", 0.4019, 0, 0.9065], ["C", "2a", 0.7416, 0, 0.2595], ["O", "2a", 0.2971, 0, 0.5618], ["O", "2a", 0.6432, 0, 0.3637], ["O", "2a", 0.6518, 0, 0.9786], ["O", "2a", 0.9099, 0, 0.4076], ["O", "4b", 0.2888, 0.1395, -0.0028], ["O", "4b", 0.4258, 0.2073, 0.9705]], "relaxed_in": "r²SCAN", "starting_structure": "a measured one from the Crystallography Open Database"}, "ground_state": {"method": "r²SCAN", "program": "dft", "energy_above_hull_meV_per_atom": 56, "magnetic_order": "none"}, "notes_on_the_results": {"notes": ["The holes are so heavy that they may hop rather than move in bands, which the calculation assumes.", "The bands are r²SCAN's, corrected by a fit to HSE06's own levels at 42 k-points. Near the edges the fit misses a point that is left out of it by about 1 meV, on average.", "The bands have a gap of 4.18 eV, against a gap of 2.70 eV in r²SCAN with spin–orbit coupling.", "Within 0.3 eV of their top, the valence bands have maxima at the zone-boundary point k = (0, 1, 0) (one valley) and at Γ (one valley, 0.27 eV lower). Here k is in the reciprocal axes of the conventional cell. Valleys with a barrier of under 15 meV between them count as one.", "The highest power factor is sought among the dopings of 10¹⁷ to 10²¹ per cm³ that give the coefficient the carriers' own sign, and leave the Fermi level within 0.5 eV of the gap. At 900 K it is still rising at one of those limits."]}, "run_times": {"this_property": ["r²SCAN+SOC single point with band energies, 4 runs (13 atoms, 48 k-points): from 10 s (bands at 4 k-points) to 12 s (bands at 40 k-points) on 16 vCPUs (AMD EPYC), summing to 45 s.", "Gaussian-process model of a hybrid's correction to the bands, 3 runs: 1 s each on 4 vCPUs, summing to 3 s.", "HSE06+SOC single point with band energies, 2 runs (13 atoms, 3×3×3 k-mesh, light settings): 83 s (bands at 14 k-points) and 1.8 min (bands at 18 k-points) on 16 vCPUs (AMD EPYC).", "BoltzTraP2, band interpolation and Boltzmann transport (13 atoms, 14 bands, 64 irreducible k-points): 6 s on 4 vCPUs (Intel Xeon).", "BoltzTraP2, band interpolation and search for valleys (13 atoms, 14 bands, 64 irreducible k-points): 2 s on 4 vCPUs (Intel Xeon).", "Together these used 63 vCPU-minutes."]}}